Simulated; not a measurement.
{"material": "amorphous SiO₂/largely crystalline HfO₂ with an oxide layer of 50% Cs and 50% Sc", "family": "dipole layers between amorphous silica and largely crystalline hafnia", "design": {"dopant": "Cs", "codopant": "Sc", "share": 50}, "added_cations_1e14_per_cm2": {"Cs": 3.63, "Sc": 3.63}, "method": "Learned potentials made this structure. NEP89 quenched the two films, and PET-MAD relaxed them, and then, with every mass set to 25 u, melted the middle of the stack at 5000 K, held it at 3200 K for 4.5 ps, cooled it to 1400 K in 9 ps and then to 100 K, and relaxed it. r²SCAN at 500 eV (PAW, Γ point, dipole correction) then relaxed it for up to 12 steps, towards 0.12 eV/Å. Atoms tagged 0 stayed where the potentials put them, and those tagged 2 moved as one body. The undoped stacks' and crystalline oxides' values were calculated beforehand in the DFT code, with the same PAW files. A threshold shift is the vacuum step of a blank, which is the same stack with a layer of HfO₂, less this stack's.", "check_against_measurements": "This method missed its check: for six elements, differences between mean shifts were 0.32 V off, where 0.25 was allowed and predicting no change gives 0.44. That supports a large change's direction, and not its size. The other quantities are unchecked. No measured shift was compared for Cs. Measured with Sc alone, in other stacks: −0.05 V for a whole film of its oxide, with fixed charge taken out (Adachi et al., ECS Transactions 11(4), 157, 2007).", "limits": "There is no silicon channel, gate metal or fixed charge, and the layer was put at the interface by hand. The potentials have no explicit long-range electrostatics. PET-MAD's energies favour large dipoles more than r²SCAN's do, so it probably exaggerates differences between layers. The slab's free faces can set its gap. The melt's height is fixed by an assumed volume for each oxide, which the added thickness mostly repeats.", "note": "This is one small glass. Its step scatters from glass to glass by 0.6 to 1.2 V, depending on the layer, so only the mean of many is a prediction. A state's shares are as the DFT code divides it among the atoms, and another division would give other shares.", "zero_of_the_shifts": "The blank only adds HfO₂ to HfO₂, which should shift nothing, yet its vacuum step lies 0.26 ± 0.05 V from that of the stack with no layer, for an unknown cause. So the zero of these shifts is unsure by about that much, and those from the blank were mostly more negative than the measured ones.", "threshold_shift_of_all_cells_V": {"mean": -1.004, "standard_error": 0.094, "cells": 127, "mean_from_the_stack_with_no_layer": -0.738}, "r2SCAN": {"vacuum_step_hafnia_less_silica_eV": -0.289, "slab_gap_eV": 4.006, "highest_filled_state_shares": {"O": 0.93, "Si": 0.0, "Hf": 0.02, "Cs": 0.01, "Sc": 0.04}, "lowest_empty_state_shares": {"O": 0.63, "Si": 0.32, "Hf": 0.01, "Cs": 0.02, "Sc": 0.02}, "threshold_shift_V": -1.1, "largest_force_left_eV_per_angstrom": 0.24, "dopants": {"Cs": {"effective_coordination_number": 7.0, "oxygen_bond_angstrom": 3.107, "share_of_its_oxygens_on_Si": 0.52, "share_of_its_oxygens_on_Hf": 0.44}, "Sc": {"effective_coordination_number": 3.9, "oxygen_bond_angstrom": 2.022, "share_of_its_oxygens_on_Si": 0.4, "share_of_its_oxygens_on_Hf": 0.53}}, "Si_O_Si_bridges": 45, "oxygens_on_one_Si": 6, "O_O_bonds": 0}, "structure_from_the_learned_potentials": {"cell_angstrom": [10.5, 10.5, 29.0], "elements": "O O O Si O O Si Si O O O O O O Si O O Si Si O O O Si O O Si Si Si Si O O O Si Si O O O O O O O O O Si O Si O O O O O O Si Si Si O Si O Si O Si O O Si O Si Si O O O O O O O Hf O O O Hf O O O Hf O O O O Hf Hf Hf O Hf Hf Hf O Hf Hf O Hf O Hf Hf O O O Hf Hf O O O O O Hf O O O Hf O O O Hf Hf O Hf O Hf Hf O O O O O O O O O Hf O O O O O O O Cs O O Cs Cs Sc Sc O O Cs O O O Sc O Sc", "tags": "0010101110110011100001100000111101010111100011001100110001111111000011002121222112111212221121211121112122122111121222122221211111122211222212121111111111111111", "positions_angstrom": [[1.993, 1.491, 8.624], [4.124, 2.274, 7.227], [2.354, 9.026, 11.681], [9.264, 4.665, 5.703], [10.382, 8.809, 12.658], [5.684, 2.677, 5.196], [5.658, 0.022, 8.996], [4.358, 4.387, 12.158], [7.104, 0.909, 9.438], [8.797, 4.752, 7.258], [6.729, 9.126, 12.199], [1.18, 5.726, 9.45], [2.145, 7.383, 7.688], [10.11, 0.345, 8.38], [6.83, 5.525, 10.559], [5.764, 9.415, 14.714], [3.44, 3.219, 9.632], [0.971, 0.713, 7.617], [4.201, 2.12, 5.622], [4.209, 0.537, 5.26], [8.827, 8.846, 5.713], [4.688, 2.834, 11.758], [8.531, 0.068, 9.001], [0.707, 1.694, 6.334], [6.186, 9.282, 5.692], [2.077, 8.446, 6.455], [9.853, 7.606, 6.023], [4.667, 9.713, 6.08], [3.828, 1.998, 10.681], [4.388, 10.404, 12.762], [8.056, 4.853, 11.4], [6.82, 4.801, 9.066], [0.854, 7.152, 8.652], [9.109, 3.672, 11.041], [7.365, 2.613, 7.327], [5.416, 5.338, 11.337], [4.688, 10.034, 7.669], [5.906, 9.092, 9.707], [1.098, 6.628, 11.94], [0.632, 8.184, 9.919], [2.616, 1.255, 11.468], [10.065, 7.369, 7.649], [2.804, 2.816, 5.049], [7.881, 3.848, 8.244], [4.619, 0.898, 9.851], [8.156, 1.999, 13.555], [1.689, 9.894, 7.06], [1.978, 3.761, 7.326], [0.168, 4.172, 11.3], [7.242, 7.085, 10.54], [3.549, 8.567, 5.779], [7.71, 10.076, 7.716], [2.753, 10.413, 12.44], [1.353, 5.314, 11.029], [2.926, 2.761, 8.194], [8.186, 3.61, 5.03], [1.425, 3.113, 5.94], [8.524, 9.41, 10.156], [5.918, 10.081, 13.252], [9.403, 1.44, 14.422], [7.126, 8.689, 10.687], [8.75, 2.469, 12.083], [6.862, 0.962, 13.43], [0.906, 8.236, 11.565], [9.304, 6.249, 5.286], [7.235, 2.443, 5.704], [7.643, 9.903, 6.105], [7.726, 0.898, 5.414], [8.861, 3.265, 9.469], [2.79, 4.766, 11.66], [0.268, 4.088, 5.37], [0.856, 7.983, 5.471], [8.311, 4.886, 23.918], [9.392, 8.388, 20.312], [1.767, 3.133, 23.541], [1.714, 1.57, 19.801], [8.308, 1.386, 23.913], [0.295, 10.134, 22.156], [9.682, 8.383, 22.443], [9.433, 10.091, 18.284], [5.615, 4.842, 16.445], [0.293, 3.135, 22.154], [5.451, 8.366, 18.783], [6.858, 8.434, 20.191], [1.416, 6.612, 18.013], [3.018, 10.141, 21.958], [4.148, 8.381, 20.337], [1.767, 10.134, 23.544], [1.768, 6.632, 23.537], [7.018, 6.634, 23.545], [8.574, 9.501, 15.259], [3.006, 3.13, 19.873], [4.433, 8.386, 22.44], [2.812, 10.114, 19.82], [3.062, 8.386, 23.91], [8.118, 10.061, 19.837], [8.092, 6.706, 19.833], [6.659, 6.749, 18.284], [7.014, 3.133, 23.542], [1.69, 8.327, 19.828], [8.063, 3.168, 19.838], [0.021, 5.111, 18.285], [0.618, 1.385, 23.97], [9.463, 3.072, 18.31], [3.062, 4.883, 23.908], [9.681, 1.384, 22.442], [0.154, 1.202, 18.559], [5.87, 8.388, 23.97], [5.543, 3.133, 22.152], [6.732, 9.92, 18.022], [6.962, 1.305, 19.902], [0.599, 8.693, 16.106], [5.542, 1.447, 18.465], [3.02, 6.636, 21.954], [1.497, 10.168, 18.246], [5.546, 6.636, 22.155], [4.429, 1.383, 22.442], [0.62, 4.887, 23.967], [9.374, 6.785, 18.207], [8.269, 10.134, 21.959], [7.016, 10.134, 23.542], [9.679, 4.884, 22.443], [8.312, 8.384, 23.915], [5.549, 4.956, 18.476], [0.62, 8.381, 23.968], [2.719, 6.575, 19.7], [0.347, 8.435, 18.052], [6.716, 3.2, 18.316], [10.292, 4.605, 16.334], [9.438, 1.345, 20.301], [4.149, 6.73, 18.305], [8.268, 6.634, 21.959], [0.296, 6.633, 22.148], [5.869, 4.884, 23.967], [4.236, 1.381, 20.29], [1.675, 4.63, 19.481], [4.432, 4.884, 22.438], [5.867, 1.383, 23.968], [3.014, 3.13, 21.955], [3.06, 1.386, 23.918], [4.179, 4.904, 20.244], [8.265, 3.138, 21.958], [4.266, 10.101, 18.402], [5.548, 10.135, 22.149], [3.06, 6.753, 15.393], [9.457, 4.948, 20.175], [4.162, 3.051, 18.248], [1.44, 3.058, 13.825], [8.118, 6.608, 15.03], [7.021, 10.279, 15.998], [9.436, 2.881, 16.182], [0.429, 1.753, 16.665], [4.528, 4.38, 13.761], [3.083, 0.502, 16.014], [5.909, 1.565, 16.363], [7.66, 3.255, 14.518], [6.948, 4.942, 20.037], [5.747, 3.411, 15.252], [1.775, 0.12, 13.686], [10.362, 9.776, 14.502]]}, "structure_after_r2SCAN": {"cell_angstrom": [10.5, 10.5, 29.0], "elements": "O O O Si O O Si Si O O O O O O Si O O Si Si O O O Si O O Si Si Si Si O O O Si Si O O O O O O O O O Si O Si O O O O O O Si Si Si O Si O Si O Si O O Si O Si Si O O O O O O O Hf O O O Hf O O O Hf O O O O Hf Hf Hf O Hf Hf Hf O Hf Hf O Hf O Hf Hf O O O Hf Hf O O O O O Hf O O O Hf O O O Hf Hf O Hf O Hf Hf O O O O O O O O O Hf O O O O O O O Cs O O Cs Cs Sc Sc O O Cs O O O Sc O Sc", "tags": "0010101110110011100001100000111101010111100011001100110001111111000011002121222112111212221121211121112122122111121222122221211111122211222212121111111111111111", "positions_angstrom": [[1.993, 1.491, 8.624], [4.124, 2.274, 7.227], [2.443, 9.051, 11.54], [9.264, 4.665, 5.703], [10.461, 8.878, 12.523], [5.684, 2.677, 5.196], [5.72, 0.019, 8.967], [4.384, 4.453, 12.09], [7.17, 0.907, 9.445], [8.797, 4.752, 7.258], [6.772, 9.045, 12.139], [1.182, 5.731, 9.399], [2.145, 7.383, 7.688], [10.11, 0.345, 8.38], [6.875, 5.514, 10.528], [6.008, 9.636, 14.625], [3.498, 3.258, 9.584], [0.971, 0.713, 7.617], [4.201, 2.12, 5.622], [4.209, 0.537, 5.26], [8.827, 8.846, 5.713], [4.785, 2.913, 11.691], [8.561, 0.058, 8.996], [0.707, 1.694, 6.334], [6.186, 9.282, 5.692], [2.077, 8.446, 6.455], [9.853, 7.606, 6.023], [4.667, 9.713, 6.08], [3.942, 2.06, 10.621], [4.462, 10.363, 12.63], [8.094, 4.808, 11.346], [6.807, 4.774, 9.051], [0.854, 7.152, 8.652], [9.192, 3.672, 10.969], [7.365, 2.613, 7.327], [5.463, 5.415, 11.315], [4.688, 10.034, 7.669], [5.953, 9.08, 9.663], [1.172, 6.675, 11.872], [0.659, 8.219, 9.86], [2.721, 1.302, 11.352], [10.065, 7.369, 7.649], [2.804, 2.816, 5.049], [7.881, 3.848, 8.244], [4.721, 0.956, 9.793], [8.088, 2.133, 13.355], [1.689, 9.894, 7.06], [1.978, 3.761, 7.326], [0.218, 4.226, 11.229], [7.338, 7.056, 10.452], [3.549, 8.567, 5.779], [7.71, 10.076, 7.716], [2.842, 10.444, 12.281], [1.401, 5.354, 10.972], [2.926, 2.761, 8.194], [8.186, 3.61, 5.03], [1.425, 3.113, 5.94], [8.571, 9.376, 10.113], [6.008, 10.128, 13.104], [9.022, 1.51, 14.536], [7.18, 8.652, 10.627], [8.969, 2.421, 11.984], [6.901, 1.029, 13.049], [0.987, 8.276, 11.479], [9.304, 6.249, 5.286], [7.235, 2.443, 5.704], [7.643, 9.903, 6.105], [7.726, 0.898, 5.414], [8.911, 3.267, 9.41], [2.847, 4.811, 11.538], [0.268, 4.088, 5.37], [0.856, 7.983, 5.471], [8.956, 5.268, 23.363], [10.044, 8.77, 19.726], [2.412, 3.516, 22.987], [2.395, 1.974, 19.154], [8.953, 1.769, 23.358], [0.94, 10.517, 21.601], [10.326, 8.766, 21.888], [9.984, 10.454, 17.748], [6.136, 5.363, 15.922], [0.938, 3.518, 21.6], [6.071, 8.759, 18.231], [7.485, 8.818, 19.647], [1.996, 6.954, 17.55], [3.663, 10.524, 21.404], [4.795, 8.774, 19.779], [2.412, 10.517, 22.989], [2.412, 7.015, 22.982], [7.663, 7.016, 22.99], [8.861, 9.321, 14.996], [3.67, 3.519, 19.321], [5.078, 8.768, 21.885], [3.429, 10.487, 19.274], [3.706, 8.769, 23.355], [8.712, 10.461, 19.304], [8.688, 7.077, 19.301], [7.272, 7.141, 17.772], [7.659, 3.516, 22.987], [2.333, 8.679, 19.355], [8.694, 3.545, 19.311], [0.596, 5.458, 17.782], [1.263, 1.768, 23.415], [10.224, 3.456, 17.995], [3.706, 5.266, 23.353], [10.326, 1.767, 21.888], [0.738, 1.532, 18.031], [6.515, 8.77, 23.415], [6.188, 3.516, 21.597], [7.326, 10.391, 17.572], [7.588, 1.764, 19.377], [1.079, 8.91, 15.775], [6.162, 1.78, 17.94], [3.665, 7.018, 21.399], [2.058, 10.491, 17.766], [6.191, 7.018, 21.601], [5.074, 1.766, 21.887], [1.265, 5.269, 23.413], [9.95, 7.113, 17.715], [8.914, 10.517, 21.404], [7.661, 10.517, 22.987], [10.324, 5.267, 21.888], [8.956, 8.767, 23.361], [6.173, 5.375, 17.906], [1.265, 8.764, 23.414], [3.347, 6.921, 19.164], [0.875, 8.741, 17.737], [7.597, 3.552, 17.503], [10.508, 4.885, 15.91], [10.075, 1.659, 19.776], [4.768, 7.108, 17.77], [8.913, 7.017, 21.405], [0.941, 7.016, 21.593], [6.514, 5.267, 23.412], [4.884, 1.771, 19.728], [2.32, 4.955, 18.918], [5.077, 5.266, 21.883], [6.512, 1.766, 23.414], [3.659, 3.512, 21.4], [3.705, 1.768, 23.363], [4.818, 5.296, 19.698], [8.91, 3.52, 21.403], [4.851, 10.494, 17.846], [6.192, 10.518, 21.594], [3.585, 7.268, 14.906], [10.081, 5.364, 19.674], [4.902, 3.5, 17.687], [1.47, 3.172, 13.686], [8.47, 6.684, 14.263], [7.599, 10.6, 15.506], [9.501, 3.237, 16.048], [0.602, 2.036, 16.121], [4.462, 4.464, 13.688], [3.527, 0.898, 15.546], [6.28, 1.839, 15.9], [7.595, 3.539, 13.986], [7.561, 5.254, 19.448], [5.9, 3.709, 15.055], [1.878, 0.212, 13.512], [10.614, 9.839, 14.357]]}, "run_times": ["melt and quench of 2 cells with the learned potential PET-MAD, 64 runs (160 atoms): 2,066 to 4,854 s each on 4 vCPUs (AMD EPYC, Intel Xeon).", "r²SCAN relaxation, 127 runs (160 atoms): 124 to 1,353 s each on 16 vCPUs (AMD EPYC, Intel Xeon).", "HSE06 single point, 4 runs (160 atoms): 469 to 1,361 s each on 16 vCPUs (AMD EPYC, Intel Xeon)."]}